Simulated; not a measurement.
{"formula": "BaPdAl4", "space_group": "Pmma", "property": "Bader charges", "method": {"name": "r²SCAN, with Bader's analysis of the density", "program": "our DFT code", "known_error": "In our tests on over 100 crystals, our DFT code's and VASP's mean charges of an element differed by 0.01 e in the median, and by about 0.3 e at most, in perchlorates, where our DFT code's match a calculation with all the electrons."}, "notes": ["Sites are numbered by element in the order of the structure's list, and are given only where an element's atoms differ by 0.05 e or more.", "A Bader charge is not an oxidation state: in a salt it's usually smaller, and in an alloy it also counts how the atoms share the space.", "Our own script averages the atoms' charges, and gives any maximum of the density on a bond between two like atoms of a non-metal or metalloid to those atoms.", "Electrons between the atoms, as in an electride, count as an atom's unless the density has a maximum there."], "values": {"mean_charges_e": {"Ba": 1.15, "Pd": -3.75, "Al": 0.65}, "charges_of_unlike_sites_e": {"Al1": 1.33, "Al2": 0.27, "Al3": 0.5}, "mean_basin_volumes_Å3": {"Ba": 28.7, "Pd": 34.8, "Al": 17.1}}, "structure": {"cell": {"a": 7.872, "b": 4.168, "c": 8.038}, "sites": [["Ba", "2e", 0.25, 0, 0.4093], ["Pd", "2e", 0.25, 0, 0.8321], ["Al", "2a", 0, 0, 0], ["Al", "2f", 0.25, 0.5, 0.0592], ["Al", "4j", 0.0641, 0.5, 0.7572]], "relaxed_in": "r²SCAN", "starting_structure": "a calculated one from the Alexandria database"}, "ground_state": {"method": "r²SCAN", "program": "our DFT code", "energy_above_hull_meV_per_atom": 32, "magnetic_order": "none"}, "run_times": {"this_property": ["Our DFT code, r²SCAN single point with Bader charges (12 atoms, 350 k-points): 14 s on 16 vCPUs (AMD EPYC)."]}}